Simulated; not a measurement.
{"formula": "Ba2Mg5Ag5", "space_group": "Pmmm", "property": "magnetic ground state among collinear orders", "method": {"name": "r²SCAN", "program": "dft", "known_error": "On metals with no moment on V to Ni or in an f shell in our tests, it told rightly whether a magnet has a net moment or is an antiferromagnet in 4 of 7, gave moments to 7 of 18 that have no magnetic order, and made weak magnets' moments several times too large. Its competing phases and elements may have used any of our builds. Put on one zero, their energies agreed within 0.13 meV per atom in nine of ten, but about one magnetic run in fifty ended in another state."}, "notes": ["The moments are spins alone, and a site's is that within a sphere whose radius is about 0.4 of its atom's shortest bond.", "A label such as Ba1 counts that element's sites, in the structure's order.", "The polarisation is averaged over about 0.1 eV.", "This is the lowest state found from two collinear starts."], "caution": "Some of these results are doubtful; see the notes after them.", "structure": {"cell": {"a": 4.591, "b": 6.166, "c": 10.558}, "sites": [["Ba", "1a", 0, 0, 0], ["Ba", "1g", 0, 0.5, 0.5], ["Mg", "1d", 0.5, 0, 0.5], ["Mg", "4v", 0.5, 0.2526, 0.2418], ["Ag", "1f", 0.5, 0.5, 0], ["Ag", "2q", 0, 0, 0.3307], ["Ag", "2r", 0, 0.5, 0.1639]], "relaxed_in": "r²SCAN", "starting_structure": "a calculated one from the Alexandria database"}, "values": {"magnetic_order": "ferromagnetic", "kind_of_order_is_decided_in_this_method": false, "net_moment_μB_per_formula_unit": 0.8, "magnetisation_T": 0.031, "site_moments_μB": {"Ba1": 0.05, "Ba2": 0.08}, "spin_polarisation_at_fermi_level_percent": 13}, "ground_state": {"method": "r²SCAN", "program": "dft", "energy_above_hull_meV_per_atom": 32}, "notes_on_the_results": {"notes": ["The magnetic order is undecided, since no order with opposed spins was tried. The values are for parallel spins. DFT often gives a metal weak moments that the real one lacks, so this one's may not be real."]}}